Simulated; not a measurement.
{"formula": "Na2S", "space_group": "Fm-3m", "property": "the elastic constants, and the bulk, shear and Young's moduli", "method": {"name": "small strains, starting from the crystal as relaxed in rev-vdW-DF2", "program": "VASP 6.6.1", "run_in": "rev-vdW-DF2", "as_run": ["VASP strained the relaxed crystal, in rev-vdW-DF2."], "in_general": "The cell is strained slightly along each independent direction, its atoms are relaxed, and the elastic constants are read from the stresses, in the ground state's own method and magnetic order. The moduli are Hill's means for a dense polycrystal at 0 K. They say how a perfect crystal gives at first, and nothing of when it yields or breaks. Our DFT code, VASP or ABINIT gives the forces and stresses, and our own scripts fit the constants to them. Outside our DFT code they also relax the atoms, and they correct VASP's stress for its cutoff."}, "notes": ["VASP strained the relaxed crystal, in rev-vdW-DF2."], "values": {"bulk_modulus_in_GPa": 29, "shear_modulus_in_GPa": 19, "Young's_modulus_in_GPa": 46}, "structure": {"cell": {"a": 6.525}, "sites": [["Na", "8c", 0.25, 0.25, 0.25], ["S", "4a", 0, 0, 0]], "relaxed_in": "rev-vdW-DF2", "starting_structure": "a measured one from the Crystallography Open Database"}, "notes_on_the_results": {"notes": ["Elastic constants in GPa (atoms relaxed under strains of about 1%): C₁₁ = 55.0, C₁₂ = 16.3, C₄₄ = 18.0.", "A polycrystal, by Hill's mean: bulk modulus 29.2 GPa, shear modulus 18.5 GPa, Young's modulus 45.9 GPa, Poisson's ratio 0.24."]}, "run_times": {"this_calculation": ["The learned potential PET-OMat, finite-difference Hessian to precondition DFT's relaxation, 2 runs (3 atoms): 9 to 11 s each on 4 vCPUs (AMD EPYC).", "VASP, rev-vdW-DF2 relaxation in a fixed cell for the elastic constants, 2 runs (3 atoms, 7×7×7 k-mesh, 2 steps): 35 to 36 s each on 16 vCPUs (Intel Xeon).", "Together these used 20 vCPU-minutes."]}}